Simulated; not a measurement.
{"subject": "Segregation of Cu in place of Si to the coincidence interface of tetragonal MoSi2(110) with N-terminated TiN(111)", "series": ["Guests in place of Si at the coincidence interface of tetragonal MoSi2(110) with N-terminated TiN(111), in which the guest changes", "Cu in place of Si at the interfaces of MoSi2 (C11b), in which the other material or the faces that meet changes"], "method": "Plane-wave PAW r²SCAN in our DFT code, at a cutoff of 510 eV, with no spin–orbit coupling, zero-point energy or entropy. The periodic cell has 141 sites and one guest for every 0.71 nm² of the interface, 9.0 Å from its images. Its size is fixed, and its second interface, whose atoms are held, is 14.2 Å away across the MoSi2. The learned potential PET-MAD proposed forms at the interface from 59 starts. r²SCAN relaxed 7 of those forms, mostly the likeliest to be lowest. The perfect crystal, in a cell of 81 sites, was searched likewise. Throughout, the perfect crystal included, the guest replaces one Si atom. It may prefer another sort of site, which isn't compared here. A guest beside a vacancy wasn't tried, and a large one may lie lower there. Nor was it tried on the sites of the TiN or inside that, where it may lie lower. Relaxations ran to 0.015 eV/Å, looser than the program's default, on 6 k-points with a Gaussian smearing of 0.25 eV. Each energy is a single point on 35 k-points, at a smearing of 0.15 eV, with a search for lower electronic states, extrapolated to no smearing. In those the program solves a few k-points and interpolates to the rest, which isn't its default, and the search's trials take a coarser mesh. The other cells' meshes are about as dense. The other methods are such single points on r²SCAN's lowest structures, scaled to their own volume of MoSi2: PBEsol (480 eV, lengths × 0.9978) and RPBE (480 eV, lengths × 1.0101). Neighbours are an element's atoms up to 1.25 times as far as its nearest. A segregation energy is a form's energy less that of the guest's lowest form in the perfect crystal, so a negative one means that the interface binds it. The perfect crystal's lowest form was also relaxed in r²SCAN in a cell of 432 sites. That changes its lowest energy by -0.34 eV in r²SCAN, -0.26 eV in PBEsol and -0.27 eV in RPBE, and the segregation energies count from there. Whether the guest would dissolve or precipitate isn't tested.", "known_errors": "In our tests on 6 cases at interfaces, twice the area moved the lowest segregation energy by 0.04 eV on average (8% of the mean size, and at most 0.11 eV), and the change in the work of separation by 0.07 eV on average (8% of the mean size, and at most 0.18 eV). Harder searches on other potentials found a form over 0.05 eV lower, in the bulk or at the interface, in none of 20 random cases, and on the faces in 4 of 20. None of those tests had a compound wire or SiO2. In MoSi2 and WSi2 a defect's energy can converge slowly with the cell's size. So a weak binding's sign may differ at a lower coverage. ", "lab_check": "Too few measurements could be compared to pass or fail our segregation energies at interfaces. Against the only one, a loosely measured enthalpy at Al's interface with Al₂O₃, r²SCAN bound the guest too weakly, by 57% of the measured size.", "clean_interface": {"method": "r²SCAN", "surface_cells_of_wire_and_partner": [4, 9], "angle_between_their_shortest_lattice_vectors_deg": 0.1, "wire_strain_percent": 0, "partner_principal_strains_percent": [0.9, 0.6], "wire_thickness_A": 14.2, "partner_thickness_A": 9.4, "wire_atoms_in_a_full_layer": 12, "wire_atoms_added_at_the_interface": 6, "wires_outer_layers": [{"atoms": 6, "spacing_from_the_partners_first_layer_A": 0.97}, {"atoms": 12, "spacing_from_the_partners_first_layer_A": 3.25}], "pairs_across_the_interface": {"Mo-N": {"shortest_A": 2.11, "within_2.7_A": {"pairs_per_nm2": 8.5, "mean_A": 2.15}}, "Mo-Ti": {"shortest_A": 2.66, "within_3.77_A": {"pairs_per_nm2": 8.5, "mean_A": 2.81}}, "Si-N": {"shortest_A": 1.81, "within_2.18_A": {"pairs_per_nm2": 16.9, "mean_A": 1.86}}, "Si-Ti": {"shortest_A": 2.41, "within_3.25_A": {"pairs_per_nm2": 14.1, "mean_A": 2.8}}}, "work_of_separation_J_m2": 3.15, "parted_face": "The faces keep the interface's own arrangement or number of atoms, so they aren't both perfect.", "work_of_adhesion_against_a_perfect_face_J_m2": 2.27, "work_of_parting_one_layer_within_the_wire_J_m2": 4.23, "found_by": "learned potentials' searches over translations and the number of the wire's formula units, with the lowest forms relaxed in r²SCAN. The orientation and termination were chosen, and the interface was kept sharp."}, "in_the_perfect_crystal": [{"form": "in place of Si", "r²SCAN": {"site_without_the_guest": {"neighbours": "9 Si at a mean 2.88 Å and 5 Mo at a mean 2.60 Å", "Voronoi_volume_A3": 13.4}, "guest_to_neighbours_A": {"Si": [2.51, 2.51, 2.51, 2.51, 2.53], "Mo": [2.65, 2.7, 2.7, 2.7, 2.7]}, "guest_Voronoi_volume_A3": 13.1, "largest_move_of_the_host_A": 0.1, "guest_Bader_charge_e": -0.18}}], "at_the_interface": [{"form": "off its site, on the plane, with one Si site (the tightest) left empty 2.7 Å away", "such_places_per_nm2": 1.41, "r²SCAN": {"site_without_the_guest": {"neighbours": "3 N at a mean 1.83 Å and 1 Mo at a mean 2.43 Å", "Voronoi_volume_A3": 11.6}, "guest_off_that_site_A": 2.66, "guest_to_neighbours_A": {"N": [2.0, 2.22], "Si": [2.26, 2.46, 2.56], "Mo": [2.6, 2.81, 3.21], "Ti": [2.73, 3.34, 3.39]}, "guest_Voronoi_volume_A3": 12.8, "largest_move_of_the_host_A": 0.67, "guest_Bader_charge_e": 0.18, "segregation_energy_eV": -0.4}}, {"form": "in place of Si, 2.0 Å from the plane (the roomiest site)", "such_places_per_nm2": 1.41, "r²SCAN": {"site_without_the_guest": {"neighbours": "4 Si at a mean 2.58 Å and 4 Mo at a mean 2.63 Å", "Voronoi_volume_A3": 16.6}, "guest_to_neighbours_A": {"Si": [2.47, 2.54, 2.54, 2.7], "Mo": [2.63, 2.74, 2.74, 2.77]}, "guest_Voronoi_volume_A3": 17.0, "largest_move_of_the_host_A": 0.08, "guest_Bader_charge_e": 0.01, "segregation_energy_eV": -0.3}}, {"form": "in place of Si, 2.0 Å from the plane", "such_places_per_nm2": 2.82, "r²SCAN": {"site_without_the_guest": {"neighbours": "4 Si at a mean 2.60 Å, 4 Mo at a mean 2.60 Å and 3 N at a mean 3.79 Å", "Voronoi_volume_A3": 15.6}, "guest_to_neighbours_A": {"Si": [2.5, 2.5, 2.55, 2.71, 3.04], "Mo": [2.67, 2.68, 2.73, 2.86], "N": [3.09, 3.86, 3.87]}, "guest_Voronoi_volume_A3": 15.8, "largest_move_of_the_host_A": 0.12, "guest_Bader_charge_e": 0.02, "segregation_energy_eV": -0.12}}, {"form": "in place of Si, 2.1 Å from the plane", "such_places_per_nm2": 1.41, "r²SCAN": {"site_without_the_guest": {"neighbours": "4 Mo at a mean 2.56 Å and 9 Si at a mean 2.85 Å", "Voronoi_volume_A3": 13.9}, "guest_to_neighbours_A": {"Si": [2.54, 2.54, 2.61, 2.68, 2.68, 2.69, 2.72], "Mo": [2.66, 2.66, 2.67, 2.88], "N": [3.32, 3.34, 3.34]}, "guest_Voronoi_volume_A3": 13.8, "largest_move_of_the_host_A": 0.13, "guest_Bader_charge_e": -0.07, "segregation_energy_eV": -0.11}}, {"form": "off its site, 0.2 Å from the plane, with one Si site left empty 2.1 Å away", "such_places_per_nm2": 1.41, "r²SCAN": {"site_without_the_guest": {"neighbours": "3 N at a mean 1.91 Å, 1 Ti at a mean 2.41 Å and 1 Mo at a mean 2.42 Å", "Voronoi_volume_A3": 13.2}, "guest_off_that_site_A": 2.1, "guest_to_neighbours_A": {"N": [1.89], "Si": [2.26, 2.3, 2.69]}, "guest_Voronoi_volume_A3": 14.4, "largest_move_of_the_host_A": 0.45, "guest_Bader_charge_e": 0.16, "segregation_energy_eV": -0.07}}, {"form": "in place of Si, 2.1 Å from the plane", "such_places_per_nm2": 1.41, "r²SCAN": {"site_without_the_guest": {"neighbours": "6 Si at a mean 2.76 Å, 4 Mo at a mean 2.58 Å and 3 N at a mean 3.79 Å", "Voronoi_volume_A3": 15.5}, "guest_off_that_site_A": 0.36, "guest_to_neighbours_A": {"Si": [2.44, 2.44, 2.67, 2.77], "Mo": [2.67, 2.7, 2.7, 2.93], "N": [3.17, 3.64, 3.64]}, "guest_Voronoi_volume_A3": 16.0, "largest_move_of_the_host_A": 0.1, "guest_Bader_charge_e": 0.03, "segregation_energy_eV": -0.01}}], "lowest_form": {"segregation_energy_eV": {"r²SCAN": -0.4, "PBEsol": -0.08, "RPBE": -0.29}, "agreement": "The methods agree on the sign. In r²SCAN, PBEsol and RPBE the interface binds the guest. They span 0.32 eV, or 80% of the largest.", "second_code": "On the same structures and the relaxations' k-points, VASP's r²SCAN differs from our DFT code's by +0.000 eV, or 0.0% of the value."}, "cohesion": {"method": "The cell is parted between its two materials by 13 Å of vacuum, with a dipole correction, and relaxed. The change in the work of separation is the guest's energy on the faces less that in its lowest form at the interface (Rice and Wang's measure), so a positive one strengthens it and a negative one embrittles it. This is ideal brittle parting, with no plasticity, and it matters only as far as the guest gathers there. r²SCAN relaxed 10 of the potential's forms on the faces. The two materials stay joined at the cell's second interface.", "lab_check": "This sort missed its lab check, of the sign of a guest's effect on adhesion. With the guest in the lowest form that counted on either face, r²SCAN (in some cases r²SCAN+rVV10) had the right sign in 12 of 13 cases where it lowers a measured adhesion, and in 6 of 11 where it raises one (3 of 11 before we found values on oxides' faces unsound, and stopped counting them). With the guest kept on the wire's face those were 9 of 13 and 9 of 11. Most of the measurements are loose, and a bare face can be far more reactive than a real one.", "doubts": ["Some of these results are doubtful; see the notes after them."], "with_the_guest_on_the_face_of_the_wire": {"form": "0.3 Å beneath the outermost plane of the face of MoSi2, with one Si site left empty 4.2 Å away", "r²SCAN": {"site_without_the_guest": {"neighbours": "3 Mo at a mean 2.48 Å and 7 Si at a mean 3.59 Å"}, "guest_off_that_site_A": 4.17, "guest_to_neighbours_A": {"Si": [2.33, 2.36, 2.44, 2.5, 2.9], "Mo": [2.77, 3.03]}, "largest_move_of_the_host_A": 1.29, "guest_Bader_charge_e": -0.11, "change_in_work_function_eV": -0.37, "segregation_energy_eV": -0.74}, "change_in_work_of_separation_eV_per_guest": {"r²SCAN": -0.34, "PBEsol": -0.81, "RPBE": -0.53}}, "with_the_guest_on_the_face_of_the_other_material": {"form": "1.0 Å beyond the outermost plane of the face of TiN, with one Si site left empty on the other face", "r²SCAN": {"site_without_the_guest": {"neighbours": "3 Mo at a mean 2.48 Å and 7 Si at a mean 3.59 Å"}, "guest_to_neighbours_A": {"N": [1.97, 1.97, 1.97], "Ti": [2.56, 2.56, 2.56]}, "largest_move_of_the_host_A": 1.24, "guest_Bader_charge_e": 0.75, "change_in_work_function_eV": -1.17}}, "notes_on_the_results": {"doubts": ["The host's moves on the faces count from a stored cell, which moves by up to 1.1 Å with no guest.", "In r²SCAN, PBEsol and RPBE, on the faces, the cell without the guest is magnetic, and the guest can change its moments.", "So its faces are metastable, and the value of a guest that disturbs them is unsure by up to about 0.3 eV."]}}, "structure": {"about": "The lowest form at the interface, relaxed in r²SCAN, in Å, from the guest outwards. The interface is normal to z.", "cell": [[9.035, 0.0, 0.0], [4.496, 7.837, 0.0], [1.022, 0.592, 23.645]], "atoms": "Cu 0.00 0.00 0.00; N -0.92 -0.99 1.48; N 0.76 1.59 1.35; Si 0.74 0.82 -1.97; Si -1.47 -0.61 -1.88; Si 1.30 -2.19 0.30; Mo -2.58 -0.09 0.29; Ti -0.90 0.79 2.45; Mo 0.78 -1.81 -2.01; N 2.09 -1.16 1.48; N -2.33 1.65 1.35; Mo -1.56 2.07 -1.89; Si 2.11 2.41 0.45; Ti 0.55 -1.87 2.72; Ti 2.15 0.64 2.54; Si 2.98 -0.52 -1.89; N 0.72 -3.54 1.32; N 0.61 -0.13 3.80; Ti -2.31 -1.87 2.61; Si 0.69 3.38 -1.96; Si -1.51 -3.13 -1.93; Mo 2.92 2.15 -1.92; N 3.49 1.67 1.41; Mo -0.41 0.12 -4.15; Ti 0.57 3.29 2.66; N -3.89 -1.20 1.43; Si -3.96 0.70 -1.70; N -2.40 -0.15 3.77; N -0.90 2.45 3.78; Mo -3.78 -1.92 -1.89; Ti -3.94 0.70 2.46; Si 1.88 -1.17 -4.16; N -2.56 -3.76 1.26; Ti -2.30 3.33 2.43; Si 1.87 1.45 -4.17; N -0.89 -2.78 3.83; Si -3.94 -2.78 0.47; Si -0.39 -2.48 -4.18; Si -0.45 2.72 -4.13; N 2.14 2.46 3.80; Si -2.67 -1.19 -4.13; Si -2.66 1.44 -4.06; N 2.14 -2.78 3.81; Ti -0.86 -1.04 5.02; N 3.63 -0.16 3.79; Ti 0.61 1.57 5.01; Ti 2.14 -1.02 5.06; Mo 5.11 2.32 0.29; Ti 3.71 3.39 2.56; Ti -2.39 1.61 4.95; Mo 4.13 0.14 -4.13; Mo 1.86 -3.79 -4.16; N -3.87 -2.79 3.83; Ti 0.62 -3.61 5.01; Mo -2.66 -3.79 -4.17; Ti -5.41 -1.88 2.60; N -0.90 0.73 6.22; Ti 3.61 1.56 4.98; Si 4.11 2.74 -4.13; Ti -3.93 -1.03 5.01; N -5.25 -3.56 1.42; Si 0.72 0.77 -6.42; Si 5.22 3.50 -1.88; N 0.63 -1.90 6.26; Ti -2.34 -3.62 4.99; Si -1.52 -0.52 -6.41; N 2.14 0.71 6.23; Mo 0.74 -1.83 -6.42; N 5.13 2.47 3.75; Si -4.91 -2.48 -4.13; Mo -1.54 2.08 -6.41; N -2.39 -1.89 6.22; Si -6.04 -3.19 -1.87; N 0.61 3.32 6.24; Si 3.01 -0.51 -6.42; Si 0.72 3.40 -6.41; Si -1.54 -3.14 -6.42; N -3.91 0.71 6.22; Mo 2.99 2.09 -6.42; N -2.41 3.31 6.22; Si -3.80 0.78 -6.40; Ti 0.62 -0.14 7.53; Mo -3.78 -1.83 -6.42; Ti -2.41 -0.16 7.44; N 3.63 3.32 6.21; Ti -0.89 2.46 7.48; Ti -0.90 -2.78 7.54; Ti 2.08 2.47 7.46; Ti -5.39 -3.65 5.02; Ti 2.15 -2.78 7.53; Ti 3.63 -0.16 7.48; N -5.39 -1.89 6.24; N -1.00 -0.97 8.51; N 0.63 1.57 8.50; Mo -0.40 0.12 -8.67; Ti -3.90 -2.80 7.46; N 2.21 -0.98 8.60; Si 1.86 -1.18 -8.66; Si 5.25 3.40 -6.41; Si 1.88 1.44 -8.70; Si -0.37 -2.47 -8.66; N -2.40 1.58 8.60; Si -0.43 2.73 -8.67; Si -2.68 -1.18 -8.69; Si -2.66 1.44 -8.68; Ti 5.12 2.44 7.44; Si -6.05 -3.14 -6.42; N 3.63 1.60 8.65; N -2.36 -3.62 8.49; N -3.88 -1.03 8.65; Mo 4.12 0.13 -8.69; Mo 1.87 -3.79 -8.67; Mo -2.65 -3.79 -8.67; Si 4.10 2.72 -8.69; Si -4.89 -2.47 -8.70; Si -1.46 -0.66 10.25; Mo 0.63 0.80 10.53; Si -1.70 1.99 10.29; N -5.40 -3.62 8.50; Si 2.79 -0.65 10.32; N 5.12 4.07 8.51; Si 2.91 2.00 10.32; Si 0.59 -1.92 10.75; Si 0.73 0.77 -10.94; Si -1.53 -0.50 -10.95; Mo 0.76 -1.82 -10.90; Mo -1.67 -3.22 10.54; Si -3.89 -1.86 10.32; Mo -1.55 2.08 -10.89; Si 0.65 3.35 10.68; Mo 5.16 0.73 10.13; Si -1.55 -3.15 -10.85; Mo 2.96 -3.24 10.53; Si 3.02 -0.51 -11.00; Si 0.74 3.41 -10.89; Mo 2.99 2.07 -10.97; Si -3.82 0.76 -11.06; Mo -3.79 -1.82 -10.97; Si 5.16 3.52 10.25; Si 5.26 3.37 -10.95; Si -6.04 -3.13 -10.94"}, "run_times": ["relaxations with the learned potential PET-MAD, which propose the guest's sites, 3 runs (81 to 141 atoms): 48 to 513 s each on 16 vCPUs (AMD EPYC).", "r²SCAN relaxation in our DFT code, 12 runs (81 to 141 atoms): 49 to 805 s each on 8 vCPUs (AMD EPYC, AMD EPYC 9755, Intel Xeon).", "r²SCAN single point, with a search for lower electronic states, in our DFT code, 4 runs (81 atoms): 231 to 803 s each on 8 vCPUs (AMD EPYC, Intel Xeon).", "PBEsol stresses of the perfect crystal, for its lattice, in our DFT code (3 atoms): 20 s on 16 vCPUs (AMD EPYC).", "PBEsol single point, with a search for lower electronic states, in our DFT code, 4 runs (81 atoms): 127 to 852 s each on 8 vCPUs (AMD EPYC, Intel Xeon).", "RPBE stresses of the perfect crystal, for its lattice, in our DFT code (3 atoms): 19 s on 16 vCPUs (AMD EPYC).", "RPBE single point, with a search for lower electronic states, in our DFT code, 4 runs (81 atoms): 97 to 367 s each on 8 vCPUs (AMD EPYC, Intel Xeon).", "r²SCAN single point, with a search for lower electronic states, in our DFT code (141 atoms): 1,029 s on 16 vCPUs (AMD EPYC).", "r²SCAN single point, with a search for lower electronic states, in our DFT code, 10 runs (141 to 432 atoms): 44 to 87 s each on one H100.", "PBEsol single point, with a search for lower electronic states, in our DFT code, 5 runs (141 to 432 atoms): 22 to 36 s each on one H100.", "PBEsol single point, with a search for lower electronic states, in our DFT code, 2 runs (141 atoms): 29 to 33 s each on one H200.", "RPBE single point, with a search for lower electronic states, in our DFT code, 5 runs (141 to 432 atoms): 24 to 49 s each on one H100.", "RPBE single point, with a search for lower electronic states, in our DFT code, 2 runs (141 atoms): 32 to 33 s each on one H200.", "r²SCAN relaxation in our DFT code (141 atoms): 34 s on one H200.", "r²SCAN relaxation in our DFT code, 16 runs (141 to 432 atoms): 21 to 97 s each on one H100.", "r²SCAN single point, with a search for lower electronic states, in our DFT code (141 atoms): 35 s on one H200.", "rev-vdW-DF2 stresses of the perfect crystal, for its lattice, in our DFT code (3 atoms): 36 s on 16 vCPUs (Intel Xeon).", "rev-vdW-DF2 single point, with a search for lower electronic states, in our DFT code, 2 runs (81 atoms): 126 to 232 s each on 8 vCPUs (AMD EPYC, Intel Xeon).", "rev-vdW-DF2 single point, with a search for lower electronic states, in our DFT code, 2 runs (432 atoms): 23 to 35 s each on one H100."]}